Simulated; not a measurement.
{"formula": "Ag2HgGeTe2S2", "space_group": "Fmm2", "property": "phonon spectrum", "method": {"name": "harmonic phonons by finite displacements in r²SCAN+rVV10", "program": "Our DFT code for the forces and phonopy 4.13 for the interpolation, with our own scripts for the force constants and sums", "known_error": "In our tests of r²SCAN, 11 of 136 crystals with a measured structure had an imaginary mode, and in 7 crystals whose lowest mode was at 20i to 73i cm⁻¹, VASP's lay within 9 cm⁻¹ of it."}, "notes": ["The force constants are from frozen waves at 5 distinct wavevectors, on a superlattice that is at least 12 Å across. The softest waves were calculated again with more k-points.", "The electrons are smeared by 0.15 eV, which weakens any anomaly that comes from the Fermi surface.", "The zone's boundary is listed only where a wave doubles the cell.", "In a metal an imaginary mode can depend on the functional: in our test on a compound without moments, one of about 70i cm⁻¹ in r²SCAN was a real 75 in PBEsol.", "The k-points can move a metal's low modes far: in our tests a denser mesh raised one by half in one metal, and made a large imaginary one real in another.", "The dispersion's lines are in the reciprocal axes of the conventional cell, and run from Γ up to the wave that doubles the primitive cell. A point with * is interpolated, which is least sure for the lowest branches, and can make a real mode imaginary.", "A negative frequency is an imaginary one.", "Wavevectors q are in the reciprocal axes of the conventional cell.", "The values leave out spin–orbit coupling.", "The remaining notes are on the crystal's structure and ground state.", "r²SCAN+rVV10 puts Cu's and Ag's filled d levels too high, so such a compound's gap is typically 0.6 to 1.1 eV too narrow, and can close."], "caution": "Some of these results are doubtful; see the notes after them.", "structure": {"cell": {"a": 8.329, "b": 8.748, "c": 11.895}, "sites": [["Ag", "8b", 0.25, 0.25, 0], ["Hg", "4a", 0, 0, 0.2274], ["Ge", "4a", 0, 0, 0.7073], ["Te", "8c", 0, 0.2281, 0.8454], ["S", "8d", 0.2225, 0, 0.6]], "relaxed_in": "r²SCAN+rVV10", "starting_structure": "a calculated one from the Open Quantum Materials Database"}, "values": {"has_imaginary_modes": true, "most_imaginary_frequency_cm-1": -19, "most_imaginary_at": "Γ", "highest_frequency_cm-1": 351, "optical_frequencies_at_gamma_cm-1": [-19, 23, 30, 39, 58, 62, 97, 108, 108, 125, 135, 139, 141, 196, 198, 215, 219, 249, 269, 332, 340], "frequencies_at_zone_boundary_cm-1": {"q = (0, 0, 1)": [-16, 17, 19, 25, 33, 35, 52, 64, 79, 94, 107, 113, 127, 139, 139, 141, 188, 190, 217, 222, 261, 265, 340, 345], "q = (0, 1, 0)": [-11, 17, 24, 26, 40, 41, 44, 57, 90, 102, 102, 112, 117, 139, 139, 141, 178, 200, 218, 220, 247, 275, 341, 342], "q = (1, 0, 0)": [10, 11, 24, 26, 34, 38, 39, 52, 90, 93, 112, 112, 116, 135, 137, 140, 186, 205, 217, 223, 254, 272, 338, 347], "q = (1/2, 1/2, 1/2)": [15, 23, 27, 31, 33, 49, 56, 60, 82, 95, 106, 108, 124, 129, 131, 153, 182, 194, 213, 228, 261, 267, 332, 349]}, "dispersion_cm-1": {"(ζ, 0, 0)": {"ζ = 0": [-19, 0, 0, 0, 23, 30, 39, 58, 62, 97, 108, 108, 125, 135, 139, 141, 196, 198, 215, 219, 249, 269, 332, 340], "ζ = 1/4*": [-17, 15, 23, 23, 29, 30, 36, 60, 60, 97, 106, 109, 127, 132, 139, 142, 190, 203, 216, 220, 250, 270, 331, 344], "ζ = 1/2*": [-9, 22, 23, 28, 36, 38, 43, 54, 70, 97, 105, 111, 126, 131, 138, 142, 186, 204, 217, 222, 253, 272, 332, 348], "ζ = 3/4*": [-7, 21, 24, 25, 38, 39, 45, 49, 82, 96, 110, 112, 119, 134, 137, 141, 185, 204, 217, 223, 254, 272, 336, 348], "ζ = 1": [10, 11, 24, 26, 34, 38, 39, 52, 90, 93, 112, 112, 116, 135, 137, 140, 186, 205, 217, 223, 254, 272, 338, 347]}, "(0, ζ, 0)": {"ζ = 0": [-19, 0, 0, 0, 23, 30, 39, 58, 62, 97, 108, 108, 125, 135, 139, 141, 196, 198, 215, 219, 249, 269, 332, 340], "ζ = 1/4*": [-17, 10, 17, 26, 31, 35, 44, 59, 62, 95, 104, 111, 124, 131, 136, 148, 193, 195, 214, 222, 253, 266, 334, 340], "ζ = 1/2*": [-10, 15, 27, 31, 34, 51, 57, 60, 65, 95, 99, 116, 122, 126, 138, 151, 186, 194, 214, 224, 258, 262, 337, 340], "ζ = 3/4*": [-6, 16, 28, 29, 36, 47, 48, 59, 83, 99, 99, 115, 119, 130, 139, 148, 180, 197, 216, 222, 251, 272, 340, 341], "ζ = 1": [-11, 17, 24, 26, 40, 41, 44, 57, 90, 102, 102, 112, 117, 139, 139, 141, 178, 200, 218, 220, 247, 275, 341, 342]}, "(0, 0, ζ)": {"ζ = 0": [-19, 0, 0, 0, 23, 30, 39, 58, 62, 97, 108, 108, 125, 135, 139, 141, 196, 198, 215, 219, 249, 269, 332, 340], "ζ = 1/6*": [-19, 6, 8, 15, 24, 30, 40, 58, 61, 97, 108, 108, 125, 135, 139, 141, 196, 197, 216, 219, 249, 268, 333, 340], "ζ = 1/4*": [-19, 9, 12, 21, 25, 29, 41, 59, 61, 98, 107, 109, 125, 135, 139, 141, 195, 196, 217, 219, 250, 268, 333, 341], "ζ = 1/2*": [-19, 15, 20, 25, 29, 31, 53, 57, 62, 102, 105, 111, 125, 137, 139, 141, 192, 193, 218, 220, 255, 267, 336, 343], "ζ = 3/4*": [-17, 18, 20, 24, 33, 33, 54, 64, 69, 99, 106, 112, 126, 139, 139, 141, 190, 191, 217, 221, 259, 266, 339, 345], "ζ = 1": [-16, 17, 19, 25, 33, 35, 52, 64, 79, 94, 107, 113, 127, 139, 139, 141, 188, 190, 217, 222, 261, 265, 340, 345]}}, "density_of_states": {"bin_width_cm-1": 20, "percent_of_modes": [5, 15, 11, 3, 6, 10, 12, 4, 0, 7, 5, 4, 3, 5, 0, 0, 4, 4], "percent_imaginary": 1.7}, "mean_frequency_cm-1": null, "zero_point_energy_meV_per_atom": null, "vibrational_entropy_J_per_K_mol_atoms": null, "isochoric_heat_capacity_J_per_K_mol_atoms": null}, "ground_state": {"method": "r²SCAN+rVV10", "program": "our DFT code", "energy_above_hull_meV_per_atom": 71, "magnetic_order": "none"}, "notes_on_the_results": {"notes": ["There are imaginary modes at 3 of the 5 wavevectors that were calculated. The lowest calculated mode is 19i cm⁻¹ at Γ. It has 59% of its kinetic energy on Hg, 22% on Ag and 15% on Te, and moves the atoms mostly along a. Hg moves furthest. So the crystal, as calculated, would probably distort at 0 K, unless zero-point motion prevents it. Heat can make such a structure stable, which harmonic phonons can't show.", "The sums over the modes don't count as values, since they need every mode to be real. With every imaginary mode, which is 1.7% of all, taken as a real one of the same size, the sums over the zone give a mean frequency of 134 cm⁻¹, a zero-point energy of 25.0 meV per atom, and at 298 K an entropy of 45.4 and a heat capacity of 23.7 J/(K·mol of atoms). The lowest gap in the spectrum runs from 153 to 177 cm⁻¹.", "It's calculated as a metal, without LO–TO splitting, so if the real crystal has a gap, the top of each band of modes may be too low."]}, "run_times": {"this_property": ["Our DFT code, r²SCAN+rVV10 single point, 101 runs: from 17 s (8 atoms, 8×8×8 k-mesh) to 2.3 min (16 atoms, 480 k-points) on 16 vCPUs, summing to 2.0 h.", "phonopy, phonon spectrum and thermal properties from given force constants (8 atoms): 1 s on 4 vCPUs (Intel Xeon).", "phonopy, phonon density of states from given force constants (8 atoms): 1 s on 4 vCPUs (Intel Xeon).", "phonopy, phonon dispersion from given force constants (8 atoms): 1 s on 4 vCPUs (Intel Xeon).", "Together these used 32 vCPU-hours."]}}